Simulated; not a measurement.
{"formula": "TbPO4", "space_group": "I4_1/amd", "property": "relaxed structure and ground state", "method": {"name": "PBEsol", "program": "our DFT code", "in_general": "The crystal is relaxed with density functional theory in our DFT code, a plane-wave PAW code, using PBEsol, a GGA functional, with spin. DFT starts from a learned potential's guess (PET-MAD or PET-OMat) where that lies near the starting structure, and from the starting structure too where the guess goes far. A few collinear magnetic orders are tried wherever a moment survives, and the relaxation keeps the starting symmetry unless such an order lowers it. All this is at 0 K, for perfectly ordered crystals, without zero-point energy, spin–orbit coupling, a Hubbard U or long-range dispersion forces.", "caveats": ["Holding 4f in the core can leave false steps in formation energy against La and Lu, which keep it in the valence. We haven't measured them in PBEsol. A frozen 4f shell overstates the lanthanides' contraction. In our r²SCAN tests against measured cells, insulators' volumes were typically 2% too large with Pr or Nd and 1 to 2% too small with Dy to Tm, against 0.5% too large with Y, La or Lu.", "Our PAW files hold the 4f electrons of Tb in the core, as those of a trivalent ion, so its 4f moments and levels are left out unless a method treats that shell by name."]}, "notes": ["Tb is calculated as trivalent, with its 4f electrons held in the core, so their moment and levels are left out. Its PAW file is pslibrary's, regenerated by Quantum ESPRESSO 7.5's atomic code with an added f projector that was set by agreement with VASP.", "Holding 4f in the core can leave false steps in formation energy against La and Lu, which keep it in the valence. We haven't measured them in PBEsol. A frozen 4f shell overstates the lanthanides' contraction. In our r²SCAN tests against measured cells, insulators' volumes were typically 2% too large with Pr or Nd and 1 to 2% too small with Dy to Tm, against 0.5% too large with Y, La or Lu."], "values": {"volume_Å3_per_atom": 12.01, "density_g_per_cm3": 5.85, "formation_energy_eV_per_atom": -3.123, "band_gap_eV": 6.0, "least_direct_gap_eV": 6.0, "magnetic_order_without_4f_moments": "none"}, "structure": {"origin_choice": 2, "cell": {"a": 6.917, "c": 6.023}, "sites": [["Tb", "4a", 0, 0.75, 0.125], ["P", "4b", 0, 0.25, 0.375], ["O", "16h", 0, 0.0749, 0.2147]], "relaxed_in": "PBEsol", "starting_structure": "a measured one from the Crystallography Open Database", "before_relaxation": {"space_group": "I4_1/amd", "origin_choice": 2, "cell": {"a": 6.931, "c": 6.061}, "sites": [["Tb", "4a", 0, 0.75, 0.125], ["P", "4b", 0, 0.25, 0.375], ["O", "16h", 0, 0.0764, 0.2175]]}}, "measured": ["Measured at an unlisted temperature: a = 6.931 Å and c = 6.061 Å (Ni et al., American Mineralogist 80, 21, 1995; COD 9001655). The relaxed volume is 1.0% smaller. In the measured cell, the relaxed fractional coordinates put every atom within 0.02 Å of its measured place."], "notes_on_the_results": {"notes": ["Relaxed TbPO₄: space group I4_1/amd, 12 atoms in the primitive cell, 12.01 Å³ per atom, 5.85 g/cm³", "Neighbours: Tb has 8 O (4 at 2.31 and 4 at 2.38 Å) [distorted TbO₈ triangular dodecahedron]. P has 4 O at 1.55 Å. O has 1 P at 1.55 Å and 2 Tb at 2.31 and 2.38 Å. The shortest Tb–Tb distance is 3.77 Å.", "Formation energy: −3.123 eV per atom, from hcp Tb (space group P6_3/mmc), black P (space group Cmce; measured enthalpies start from red P or else from white P, which lies higher) and O₂ molecules.", "Magnetism: no moments survive from a start with parallel spins. Tb's 4f moment is left out, since its 4f electrons are held in the core.", "Band gap (PBEsol): 6.00 eV, direct, at Γ."]}, "run_times": {"this_calculation": ["Our DFT code, PBEsol single point, 2 runs (12 atoms): 6 s (4×4×4 k-mesh, spin-polarised) and 6 s (256 k-points) on 4 vCPUs.", "Our DFT code, PBEsol relaxation (12 atoms, 4×4×4 k-mesh, 6 steps): 18 s on 4 vCPUs (AMD EPYC).", "Our DFT code, PBEsol single point with band energies, 3 runs (12 atoms, 4×4×4 k-mesh): from 5 s (bands at 9 k-points) to 9 s (bands at 60 k-points) on 4 vCPUs (AMD EPYC), summing to 19 s.", "Together these used 3.3 vCPU-minutes."]}}